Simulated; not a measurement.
{"formula": "Y6FeSe2", "space_group": "P-62m", "property": "orbital make-up of the electronic states", "method": {"name": "r²SCAN, with Löwdin's projections of the states", "program": "our DFT code", "known_error": "In our tests on 61 crystals, our DFT code and VASP agreed within 0.05 eV on a centre and 1 point on a share nine times in ten, but another choice of orbitals often changes a share by 10 to 60% of itself, and typically moves a centre by 0.1 eV, or by 0.3 for an early metal's d and 0.7 for a metal's p."}, "notes": ["Our DFT code projects the states on free atoms' orbitals, made orthogonal by Löwdin's method, and our own script averages over energy, so counts and shares are approximate.", "A shell's centre is the mean energy of the middle 80% of its filled states, over all its element's atoms, and its marks are the means around their 10% and 90% points. Its count includes its share of the bonds, so a formally empty shell has one too.", "Energies are from the Fermi level, and states are counted down to −12 eV, or −17 for Y 4d and Se 4p. A shell may have gaps between its marks, so its centre is a mean and needn't be a level. Weight in a distant band can pull a mark far out, and the centre too.", "Densities of states are of both spins, and are converged to about 5%, except beside narrow peaks and in dips. Those at the Fermi level are averaged over about 0.1 eV, so beside a steep edge they take in its tail.", "The rest of the states lies in shells that aren't named, such as most elements' outer s, or in no orbital, as between the atoms. Most metals' empty p shells aren't projected on, so their neighbours' counts and shares take in part of that weight.", "The d shell of Y is wide enough to take in part of the neighbours' states, so its weight in the filled states and at the Fermi level can be too high.", "These states are calculated without spin–orbit coupling, which would split Se 4p.", "The remaining notes are on the crystal's structure and ground state.", "r²SCAN can give a metal moments that are too large, or that the real one lacks, and can choose the wrong order."], "structure": {"cell": {"a": 8.066, "c": 4.002}, "sites": [["Y", "3f", 0.4061, 0, 0], ["Y", "3g", 0.756, 0, 0.5], ["Fe", "1a", 0, 0, 0], ["Se", "2d", "1/3", "2/3", 0.5]], "relaxed_in": "r²SCAN", "starting_structure": "a calculated one from the Open Quantum Materials Database"}, "values": {"filled_shells": {"Y 4d": {"electrons_per_atom": 2.2, "centre_eV": -1.62, "lower_mark_eV": -5.3, "upper_mark_eV": -0.2}, "Fe 3d": {"electrons_per_atom": 6.7, "centre_eV": -2.46, "lower_mark_eV": -3.2, "upper_mark_eV": -0.8}, "Se 4p": {"electrons_per_atom": 4.6, "centre_eV": -4.81, "lower_mark_eV": -5.6, "upper_mark_eV": -3.3}}, "states_at_the_fermi_level_per_eV_per_atom": 0.61, "mean_states_per_eV_per_atom_in_ranges_from_the_fermi_level": {"−1.5 to 0 eV": 0.89, "−0.3 to 0 eV": 0.75, "0 to 0.3 eV": 0.76, "0 to 1.5 eV": 0.9}, "shares_at_the_fermi_level_percent": {"Y 4d": 78, "Fe 3d": 10, "Se 4p": 2, "the rest": 10}, "states_at_the_fermi_level_per_eV_per_atom_of_its_element": {"Y 4d": 0.72, "Fe 3d": 0.58, "Se 4p": 0.051}}, "ground_state": {"method": "r²SCAN", "program": "our DFT code", "energy_above_hull_meV_per_atom": 153, "magnetic_order": "ferromagnetic"}, "notes_on_the_results": {"notes": ["Within 1.5 eV of the Fermi level the density of states, per eV and atom and averaged over about 0.1 eV, is highest (1.21) at −0.85 eV. Within 1.5 eV of the Fermi level it is lowest (0.61) at +0.05 eV."]}, "run_times": {"this_property": ["Our DFT code, r²SCAN single point with density of states (9 atoms, 225 k-points, 1,600-point k-mesh for the density of states, spin-polarised): 94 s on 16 vCPUs (Intel Xeon)."]}}